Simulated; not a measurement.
{"formula": "Ba2Zn2Sb2O", "space_group": "P6_3/mmc", "property": "band gap", "method": {"name": "HSE06, without phonons or spin–orbit coupling, but for the values that name the coupling", "program": "dft", "known_error": "In our tests on 150 semiconductors to which it gave 1 to 4 eV, HSE06 missed the measured gap by 0.3 eV on average, and was up to about 1 eV too narrow in ionic ones."}, "notes": ["The change that spin–orbit coupling makes to the gap is from HSE06 made self-consistent with it.", "In our tests on 16 gaps under 4 eV, HSE06 with the coupling was 0.2 eV narrower than measured on average, and it can be 1 eV narrower in an ionic crystal."], "structure": {"cell": {"a": 4.578, "c": 20.086}, "sites": [["Ba", "2a", 0, 0, 0], ["Ba", "2b", 0, 0, 0.25], ["Zn", "4f", "1/3", "2/3", 0.1493], ["Sb", "4f", "1/3", "2/3", 0.6134], ["O", "2c", "1/3", "2/3", 0.25]], "relaxed_in": "r²SCAN+rVV10", "starting_structure": "a calculated one from the Open Quantum Materials Database"}, "values": {"band_gap_eV": 1.05, "gap_type": "indirect", "valence_top_at": "Γ", "conduction_bottom_at": "M", "least_direct_gap_eV": 1.38, "least_direct_gap_at": "Γ", "band_gap_with_spin_orbit_eV": 0.83, "least_direct_gap_with_spin_orbit_eV": 1.16}, "ground_state": {"method": "r²SCAN+rVV10", "program": "dft", "energy_above_hull_meV_per_atom": 0, "band_gap_eV": 0.81, "band_gap_with_spin_orbit_eV": 0.61, "magnetic_order": "none"}, "run_times": {"this_property": ["HSE06 single point, 2 runs (14 atoms): 10 s (16 k-points) and 25 s (72 k-points) on 16 vCPUs (AMD EPYC).", "HSE06+SOC single point (14 atoms, 16 k-points): 68 s on 16 vCPUs (AMD EPYC).", "Together these used 27 vCPU-minutes."]}}